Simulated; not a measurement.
{"material": "amorphous C₇₈H₂₂ at 2.063 g/cm³", "nominal_atomic_percent": {"C": 78.0, "H": 22.0}, "how_its_cells_were_made": "Learned potentials (NEPs) cooled 6 melts of about 118 atoms (starting temperature 4000 K) at 35 to 140 K/ps, at the stated density. Of several coolings of each, the amorphous one of lowest energy was annealed by the learned potential PET-MAD. The amorphous ones were 4 from NEP89. VASP, in r²SCAN+rVV10 without spin, then relaxed each glass's atoms at 0 K. Springs hindered gas molecules from forming while it was hot. The density is an input. So fast a quench leaves far more dangling bonds than a real film has, and the composition may really crystallise or unmix.", "cell": "Number 1 of 4. One cell's values scatter about the glass's.", "atoms_in_the_cell": {"C": 92, "H": 26}, "structure": {"method": "A learned potential's quench, last relaxed in r²SCAN+rVV10 by our DFT code.", "cubic_cell_side_angstrom": 9.692, "positions_angstrom": {"C": [[7.95, 2.03, 5.21], [1.57, 3.6, 6.21], [0.2, 6.17, 4.77], [2.95, 4.92, 2.19], [4.67, 1.8, 0.96], [3.48, 1.79, 8.49], [4.57, 2.13, 9.29], [3.9, 8.18, 4.54], [7.99, 3.5, 1.8], [0.93, 6.18, 3.59], [0.65, 3.64, 1.5], [7.5, 3.28, 5.4], [8.8, 5.27, 0.07], [0.32, 2.96, 2.87], [1.94, 7.58, 7.99], [4.59, 6.45, 3.06], [6.06, 9.45, 7.63], [5.99, 6.36, 8.32], [6.38, 9.14, 0.35], [1.69, 5.52, 0.21], [5.54, 5.9, 9.6], [0.19, 9.45, 0.93], [9.59, 0.23, 9.22], [4.15, 9.42, 5.39], [7.74, 1.01, 6.24], [1.41, 2.22, 6.39], [3.54, 5.3, 5.67], [0.48, 5.91, 9.2], [8.99, 4.11, 1.03], [0.97, 0.91, 8.46], [9.63, 1.42, 3.08], [3.66, 2.12, 7.11], [4.23, 4.74, 1.45], [2.53, 7.79, 4.49], [3.0, 7.43, 8.92], [7.86, 0.01, 2.34], [0.62, 6.83, 8.11], [2.13, 6.85, 3.54], [2.5, 0.69, 0.69], [4.18, 5.58, 0.23], [5.38, 4.18, 6.49], [2.71, 1.57, 6.15], [3.15, 6.43, 2.58], [7.28, 6.25, 7.98], [3.01, 4.08, 6.01], [6.83, 3.79, 6.63], [5.81, 6.53, 5.3], [8.17, 7.51, 1.23], [5.4, 5.43, 2.24], [5.71, 2.31, 1.85], [4.9, 7.15, 4.19], [8.73, 0.88, 7.19], [7.01, 9.42, 8.68], [4.17, 3.34, 6.57], [2.99, 6.18, 9.56], [0.49, 7.14, 5.76], [6.77, 3.01, 1.28], [5.55, 0.33, 5.27], [5.89, 0.76, 3.83], [1.69, 7.94, 5.65], [3.65, 1.0, 1.44], [9.56, 7.97, 1.32], [7.78, 6.25, 0.93], [7.19, 8.58, 1.6], [6.34, 5.85, 1.03], [8.3, 1.78, 3.79], [8.52, 3.24, 3.18], [2.39, 8.29, 6.84], [4.99, 5.38, 5.82], [4.69, 8.89, 7.75], [5.41, 2.17, 3.32], [4.22, 8.3, 8.96], [6.43, 0.37, 6.34], [0.21, 4.24, 6.28], [1.74, 4.69, 1.31], [7.96, 6.78, 6.82], [3.77, 8.84, 6.72], [7.08, 7.02, 5.64], [1.58, 9.59, 1.33], [8.4, 0.2, 8.46], [5.01, 8.49, 0.36], [0.45, 1.37, 7.22], [9.12, 0.51, 2.0], [3.02, 0.74, 5.16], [9.18, 3.81, 7.39], [2.3, 1.15, 9.04], [9.26, 4.91, 5.15], [8.12, 4.23, 4.39], [7.31, 0.78, 3.35], [7.95, 5.08, 8.55], [9.37, 7.0, 6.96], [7.77, 4.0, 7.61]], "H": [[6.19, 0.48, 0.69], [2.3, 0.51, 4.39], [5.91, 4.75, 2.92], [3.65, 0.64, 2.46], [5.27, 6.81, 7.65], [4.34, 2.3, 3.51], [5.35, 2.7, 8.79], [0.95, 2.83, 0.8], [1.0, 3.24, 3.67], [0.14, 7.92, 2.38], [7.45, 5.01, 4.02], [5.93, 2.93, 3.91], [7.46, 7.77, 4.95], [0.58, 7.33, 0.83], [3.03, 7.05, 1.68], [2.91, 4.33, 3.11], [6.43, 8.16, 2.26], [6.74, 3.08, 0.2], [5.36, 0.02, 3.22], [2.92, 6.14, 5.48], [0.05, 3.42, 8.23], [1.83, 9.22, 2.32], [4.7, 8.13, 1.33], [0.68, 5.46, 2.83], [0.64, 0.9, 3.73], [4.46, 3.73, 1.2]]}}, "density": {"method": "It's an input.", "g_per_cm3": 2.06}, "pressure": {"method": "The static pressure at that density, in r²SCAN+rVV10 by our DFT code.", "known_error": "It was within 1.5 GPa of VASP's in 19 films. It depends on the quench, and isn't a prediction of a deposited film's stress.", "gpa": -2.3}, "thermal_conductivity": {"method": "Calculated by the harmonic theory of Allen and Feldman, in r²SCAN+rVV10 without spin, by our plane-wave PAW DFT code. That relaxed the cell's atoms again at its volume, to 0.003 eV/Å, and found its force constants by perturbation theory, at 500 eV and the k-point (¼, ¼, ¼). They were interpolated to 4×4×4 wavevectors. The long-ranged forces of the Born charges are left out in this cell, where the filled and empty levels at that k-point, which may be a defect's, lie within 0.5 eV, and the levels there are smeared by 0.05 eV. A mode's diffusivity sums its couplings to the others by the heat flux, and we gave that sum's delta function a Gaussian's standard deviation of 2.6 meV, which is four spacings of the lower half of the modes. The modes have Bose–Einstein statistics, and the structure is frozen at every temperature. Anharmonicity, the long free paths of sound waves, any electrons' heat and a film's interfaces are left out.", "known_error": "It failed its check, and can read far too low. For 17 films of silicon nitride, silicon and carbon at room temperature, it gave a median 0.7 of the measured value, and 0.4 to 1.0 for eight in ten. It told them apart no better than one constant does. Hydrogenated silicon came out at a third of the measured value, and a bulk diamond-like carbon at under a tenth. Three carbon films read 0.8 to 1.5 at room temperature, and 0.4 to 0.9 at 100 K.", "cautions": ["Some of these results are doubtful; see the notes after them."], "at_300_k_w_per_m_k": 1.42, "along_x_y_and_z_at_300_k_w_per_m_k": [2.16, 0.929, 1.18], "by_temperature_w_per_m_k": {"100 K": 0.427, "150 K": 0.719, "200 K": 0.99, "250 K": 1.23, "300 K": 1.42, "400 K": 1.71, "500 K": 1.91, "600 K": 2.04}, "notes_on_the_results": {"cautions": ["In this cell, halving or doubling the Gaussian changes the value at 100 K by 17%."]}}, "notes_on_the_results": {"remarks": ["2 of the 6 melts ended with crystallites or stacked layers, and are left out."]}, "run_times": ["r²SCAN+rVV10 relaxation, perturbation theory and Allen–Feldman sums in our DFT code (118 atoms): 471 s on 16 vCPUs (AMD EPYC)."]}